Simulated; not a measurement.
{"formula": "CaY2Ni4Al2", "space_group": "C2/m", "property": "plasma frequency and Fermi velocity", "method": {"name": "r²SCAN", "program": "The DFT code and BoltzTraP2 26.3.1", "known_error": "In our tests on 28 metals, its plasma frequencies missed the measured ones by 13% in the median and were mostly too high, most of all in the magnets Fe and FeSn, at 1.7 and 2.6 times the measured."}, "notes": ["BoltzTraP2 interpolated the bands from 988 irreducible k-points. The sums over the Fermi surface are at 300 K, without spin–orbit coupling. The plasma frequency is Drude's, unscreened. All electrons are taken to have one mean free path λ, which isn't calculated. Correlations that make electrons heavier are left out."], "values": {"plasma_frequency_eV": 3.41, "rms_fermi_velocity_1e5_m_per_s": 3.69, "resistivity_times_mean_free_path_1e-16_ohm_m2": 17.1, "lowest_plasma_frequency_eV": 2.38, "highest_plasma_frequency_eV": 4.57, "resistivity_times_mean_free_path_along_best_axis_1e-16_ohm_m2": 10.6, "resistivity_times_mean_free_path_along_worst_axis_1e-16_ohm_m2": 27.7}, "structure": {"cell": {"a": 10.158, "b": 4.057, "c": 8.062, "beta": 98.46}, "sites": [["Ca", "2a", 0, 0, 0], ["Y", "4i", 0.3774, 0, 0.62], ["Ni", "4i", 0.0894, 0, 0.6284], ["Ni", "4i", 0.2589, 0, 0.9119], ["Al", "4i", 0.3203, 0, 0.2172]], "relaxed_in": "r²SCAN", "starting_structure": "a calculated one from the Open Quantum Materials Database"}, "ground_state": {"method": "r²SCAN", "program": "dft", "energy_above_hull_meV_per_atom": 27, "magnetic_order": "none"}, "notes_on_the_results": {"notes": ["The plasma frequency is 4.57 eV along b, 2.91 at 8° from the normal to the ab plane and 2.38 at 8° from a, with a root mean square of 3.41. On their own k-mesh, these sums have 0.60 states per eV and atom at the Fermi level.", "The resistivity times λ is 10.6 × 10⁻¹⁶ Ω m² along b, 22.2 at 4° from the normal to the ab plane and 27.7 at 4° from a, with a harmonic mean of 17.1."]}, "run_times": {"this_property": ["r²SCAN single point with band energies, 5 runs (9 atoms, 288 k-points): from 10 s (bands at 134 k-points) to 22 s (bands at 988 k-points) on 16 vCPUs (AMD EPYC), summing to 74 s.", "BoltzTraP2, band interpolation and Boltzmann transport, 3 runs (9 atoms, 7 bands): from 3 s (134 irreducible k-points) to 7 s (988 irreducible k-points) on 4 vCPUs (AMD EPYC), summing to 14 s.", "Together these used 21 vCPU-minutes."]}}